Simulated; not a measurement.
{"formula": "LiAlSi2O6", "space_group": "C2/c", "property": "point defect", "of": {"defect": "Al on Li's site"}, "method": {"name": "r²SCAN supercell at one k-point, searched from several starting structures in PBEsol, corrected for its size, and set against HSE06's band edges", "program": "VASP 6.6.1, with our DFT code for the band edges and the permittivity, and pydefect 0.10.1 for the correction"}, "notes": ["Charges from +2 to −4 were calculated, in a supercell of 80 atoms whose images lie 9.5 Å apart. There, at one mean-value k-point, away from Γ, VASP relaxed 27 defect structures with PBEsol, and then, with r²SCAN, the best at each charge that the defect held. A relaxation stops, often at its first step in the second functional, once it is predicted to gain under 4 meV more in the first or 8 meV in the second, and that gain is counted. One that runs out of steps may have up to 50 meV left. The size correction (after Kumagai and Oba) uses a static permittivity of 7.0 to 13.4 by axis.", "The remaining notes are on the crystal's structure and ground state.", "The gap in r²SCAN is typically 20 to 30% too narrow, by our tests."], "values": {"host_band_gap_eV": 7.54, "stable_charges": [2, 1, 0, -2, -4], "transition_levels": [{"charges": "+2/+1", "above_valence_band_eV": 5.36, "below_conduction_band_eV": 2.18}, {"charges": "+1/0", "above_valence_band_eV": 5.63, "below_conduction_band_eV": 1.91}, {"charges": "0/-2", "above_valence_band_eV": 6.39, "below_conduction_band_eV": 1.15}, {"charges": "-2/-4", "above_valence_band_eV": 7.05, "below_conduction_band_eV": 0.49}], "formation_energy_with_fermi_level_at_valence_band_top_eV": {"+2": -6.14, "+1": -0.78, "0": 4.85, "-1": 11.87, "-2": 17.64, "-3": 25.25, "-4": 31.73}, "formation_energy_with_fermi_level_in_mid_gap_eV": 1.4, "growth_for_these_energies": {"favours_the_defect": "most", "chemical_potentials_from_elements_at_0_K_eV": {"Al": -1.5, "Li": -1.67}, "in_equilibrium_with": ["the phases into which the crystal would decompose, in its place", "elemental Si", "solid SiO₂ from the Materials Project", "solid LiAlSiO₄ from the Materials Project", "solid Al₂SiO₅ from the Materials Project"]}, "opposite_growth": {"chemical_potentials_from_elements_at_0_K_eV": {"Al": -6.89, "Li": -3.14}, "in_equilibrium_with": ["the phases into which the crystal would decompose, in its place", "O₂ gas at 1000 K and 1 bar", "solid SiO₂ from the Materials Project", "solid LiAlSiO₄ from the Materials Project", "solid Li₂Si₂O₅ from the Materials Project"], "adds_to_formation_energy_eV": 3.93}, "unpaired_electrons": {"+2": 0, "+1": 1, "0": 0, "-2": 0, "-4": 0}, "capture_of_a_carrier": {"charge_before": 1, "captures": "hole", "zero_phonon_line_eV": 5.36, "relaxation_energy_eV": 1.83, "mean_phonon_energy_meV": 63, "huang_rhys_factor": 29.1, "classical_barrier_to_nonradiative_capture_eV": 1.71, "emission_peak_if_radiative_eV": 3.53, "emission_width_at_300_K_eV": 0.87}}, "structure": {"cell": {"a": 9.495, "b": 8.388, "c": 5.221, "beta": 110.42}, "sites": [["Li", "4e", 0, 0.2284, 0.25], ["Al", "4e", 0, 0.5929, 0.25], ["Si", "8f", 0.2061, 0.0937, 0.7416], ["O", "8f", 0.1095, 0.4171, 0.1416], ["O", "8f", 0.1348, 0.2673, 0.6997], ["O", "8f", 0.1441, 0.0158, 0.4367]], "relaxed_in": "r²SCAN", "starting_structure": "a measured one from the Crystallography Open Database"}, "ground_state": {"method": "r²SCAN", "program": "our DFT code", "energy_above_hull_meV_per_atom": 7, "magnetic_order": "none"}, "notes_on_the_results": {"notes": ["Aligned by the mean electrostatic potential, HSE06's valence-band top lies 0.88 eV below r²SCAN's, and its conduction-band bottom 0.20 eV above r²SCAN's, whose gap is 6.46 eV with the supercell's settings. Unless it is said below, a deep level stays put while those edges move, so its depth changes by that edge's shift.", "The level (0/−2) takes more than one electron at once (negative U), and there the charge −1 lies 0.63 eV higher. The level (−2/−4) takes more than one electron at once (negative U), and there the charge −3 lies 0.57 eV higher.", "At a charge of +2, it has 6 O at 1.92 to 2.11 Å, where Li had 6 O at 2.08 to 2.27 Å. At a charge of +1, with one unpaired electron and 54% of the atoms' spin on one Al, it has 4 O at 1.90 to 2.03 Å, where Li had 6 O at 2.08 to 2.27 Å (of which 2 O are now 2.70 Å away). At a charge of 0, it has 4 O at 1.93 to 2.26 Å, where Li had 6 O at 2.08 to 2.27 Å (of which 2 O are now 2.96 to 3.05 Å away), and 2 O atoms have moved 0.7 to 0.8 Å away from the defect's site. At a charge of −2, it has 2 O at 1.97 Å, where Li had 6 O at 2.08 to 2.27 Å (of which 4 O are now 2.91 to 3.09 Å away), and 4 O atoms have moved 0.7 to 0.8 Å away from the defect's site. At a charge of −4, it has 3 O at 1.86 to 1.99 Å, where Li had 6 O at 2.08 to 2.27 Å (of which 3 O are now 2.80 to 3.28 Å away), and lies 0.7 Å off the site, and one Si atom has moved 0.9 Å off its site.", "These energies put the crystal 7 meV per atom above its competing phases of other formulas, which is within the functional's error, so it is taken as level with them, which narrows the chemical potentials' range or fixes them.", "At a charge of +1 the defect can capture a hole from the valence-band top, which frees 5.36 eV. The atoms then move, by 4.2 amu^½ Å in mass-weighted distance, and give 1.83 eV to phonons, so the emission peaks at 3.53 eV. Of that relaxation, 0.48 eV is the correction for the cell's size, mostly for the ions' polarisation beyond it. The motion and its forces are only those within the cell. By the forces that set off that motion, the phonons' mean energy is 63 meV, and so the Huang–Rhys factor is 29. That makes the band 0.80 eV wide at half its height in the cold, and 0.87 eV at 300 K. The two states' parabolas cross 1.7 eV up, which is the classical barrier to capture without light. Any error in HSE06's gap passes into these energies. Stiff modes rule the phonons' mean energy, so the Huang–Rhys factor is a lower bound. The hole is taken from its band's edge, though by this method it first traps itself in this crystal, by 1.02 eV, which would lower the zero-phonon line by as much. In our tests in GaN, this method's emission peaks were 0.15 to 0.9 eV too low.", "O₂ is taken as no richer than at 1000 K and 1 bar, and all else is at 0 K. With the Fermi level less than 3.07 eV above the valence-band top its energy is below zero, so it would form until it had pushed the Fermi level back.", "The size correction reaches 2.0 eV, so the energy at a charge of −4 is less sure. This Al has its usual valence at a charge of +2, so at −2 and −4 the last electrons may be trapped on the host's atoms beside it. Only the nearest neighbours are listed, so longer bonds may be left out. HSE06 often makes so wide a gap too narrow, by a few tenths of an eV or, in the widest, by over 2 eV, so levels may lie further from one edge or both than is given, and one just inside the true gap may be missed. The edges' error also passes into the formation energies of charged states, and of those with a shallow or localised carrier."], "on_the_method": {"known_error": "This sort of defect wasn't checked systematically, but donors' levels deeper than 0.1 eV were 0.4 eV from measured ones on average, and anion vacancies' 0.6 eV; formation energies were 0.5 eV off for Schottky and Frenkel pairs, nearly all in halides, and a like calculation of neutral oxygen vacancies was 0.8 eV off."}}, "run_times": {"this_property": ["Our DFT code, r²SCAN single point (20 atoms, 48 k-points): 7 s on 4 vCPUs (AMD EPYC).", "Our DFT code, HSE06 single point with band energies (20 atoms, 30 k-points, bands at 1 k-point): 32 s on 16 vCPUs (AMD EPYC).", "Our DFT code, r²SCAN single point with band energies (20 atoms, 96 k-points, bands at 4 k-points): 13 s on 4 vCPUs (AMD EPYC).", "Our DFT code, r²SCAN DFPT Γ-point phonons, permittivity and Born charges with their ground state (20 atoms, 48 k-points, further k-points of its own for the field's response): 26 s on 16 vCPUs (AMD EPYC).", "pydefect, finite-size charge corrections, 30 runs: 2 to 3 s each on 4 vCPUs (AMD EPYC), summing to 63 s.", "Its runs, timed or not, include those on the perfect crystal, and any on an element, but not those behind its hull of competing phases."]}}